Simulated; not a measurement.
{"material": "Hf0.5Zr0.5O2 with Ba on 6.25% of the cation sites and compensating vacancies on 3.12% of the O sites, as a (001) film at -2% biaxial strain", "series": ["Hf0.5Zr0.5O2 with n Ba on cation sites and n anion vacancies, in a cell of 32 formula units, as a (001) film at -2% strain: the number n changes", "Hf0.5Zr0.5O2 with 2 X on cation sites and 2 anion vacancies, in a cell of 32 formula units, as a (001) film at -2% strain: the element X changes", "Hf0.5Zr0.5O2 with 2 Ba on cation sites and 2 anion vacancies, in a cell of 32 formula units, as a (001) film: the strain changes", "Fluorite oxides with 2 Ba on cation sites and 2 anion vacancies, in a cell of 32 formula units, as a (001) film at -2% strain: the host changes"], "method": "Plane-wave PAW DFT in our DFT code, with static nuclei, in a neutral periodic cell of 32 formula units, Hf15Zr15Ba2O62. Structures were searched with the learned potential PET-MAD, which also proposed the steps, and relaxed on r²SCAN+rVV10's forces at the k-point (¼, ¼, ¼). Values in r²SCAN, PBEsol and LDA are each relaxed again in that functional, on its own lattice, and HSE06's are single points on the r²SCAN+rVV10 structures. Energies, gaps and charges are taken on four k-points that include Γ, after a search for lower electronic states, which also tries spin in the main method, and in the others if the gap is narrow. A gap is between the last filled and the first empty level there, a defect's included. The smooth cutoff is centred at 570 eV, or 510 eV in HSE06. The film is a bulk cell with no surfaces, whose plane is held at this strain from the same composition's stress-free polar phase (positive is tensile). It can stretch and shear out of that plane. The polar phase's long axis is a, its polar and spacer layers alternate along b, and its polar axis is c. Space groups are those of the pure oxides. The starting state was tested for a plateau by relaxing its atoms further, towards 0.001 eV/Å, and then its cell if they moved, and any fall of over 0.5 meV per formula unit was kept. The reversed states and any minimum on a route weren't tested so. The cations are in one fixed quasi-random arrangement. Coordinations are Hoppe's effective ones, with their weighted bond lengths. The dopants' and vacancies' sites aren't searched again in the reversed state, so it can differ in energy. Uniform reversal is a climbing elastic band on which the rows of anions along c are held in step, as is the ions' net shift along a and b. The atoms are otherwise free. A barrier is its top over the starting state. That top wasn't tested for a second unstable direction, so a lower way may lie beside it. The polarisation is half the charge that a reversal moves along c, by Berry phases. Those phases, and the images' and the reversed state's energies, are at (¼, ¼, ¼). The steepest slope is the field along c at which the band's own path would run downhill throughout. Nothing is relaxed in a field, so it only estimates the intrinsic coercive field. Real films switch by nuclei and moving walls, at lower fields. The free path holds no atoms, and its barrier depends on the cell's size. It was searched with PET-MAD, on which its way between the saddles rests. The other methods have only the saddle that is highest in the main one.", "known_errors": ["The checks against measurements give mean differences, for r²SCAN+rVV10 unless another method is named. Our marks were set beforehand. A value's is in brackets, and changes between compositions or stresses have to be within 50% of their size, with 80% going the right way.", "The polarisation by the tetragonal route, against spontaneous ones inferred from Y-doped HfO2 films: 12% off on 3 values (mark 20%). This met our marks.", "That polarisation, against √3 times the remanent one of (111) HfO2 films with Ce, Y or Zr: 2.1 times as large on 5 values (mark 20%); the changes are 46% off; 2 of 2 go the right way. This missed our marks. A remanent value counts only the part of a film that is polar and switches.", "The steepest slope of a uniform reversal's energy against its polarisation, on the route where it's least, against the coercive fields along c of (111) HfO2 films with Ce, Y or Zr: 7.7 times as large on 5 values (mark 50%). This missed our marks. Films switch by nuclei and moving walls.", "Barriers have no measured values. Other dopants weren't checked, nor the effects of vacancies or strain.", "VASP's r²SCAN+rVV10 differs by 4% on 22 barriers (of 74 meV per formula unit on average).", "In undoped crystals, on 24 barriers (of 106 meV per formula unit on average), the differences from the RPA are 5% for r²SCAN+rVV10, 7% for r²SCAN, 5% for PBEsol, 9% for LDA and 12% for HSE06.", "The free path is searched twice, the second time harder, and the lower sound one is kept. ", "Our DFT code warns that the Berry phases' mesh is coarse, but 2×2×4 k-points changed 15 polarisations by 0.3% at most.", "Another quasi-random arrangement of the dopants changed 48 uniform barriers by 11% on average, and 37 meV per formula unit at most."], "doubts": ["Some of these results are doubtful; see the notes after them."], "starting_state": {"r²SCAN+rVV10": {"a_b_c_A": [5.191, 4.934, 5.19], "angles_deg": [90.2, 90.1, 90.0], "volume_per_cation_site_A3": 33.24, "by_element": {"Ba": {"coordination": 6.7, "bond_A": 2.591, "bader_charge_e": 1.52}, "Hf": {"coordination": 6.6, "bond_A": 2.112, "bader_charge_e": 2.71}, "Zr": {"coordination": 6.5, "bond_A": 2.125, "bader_charge_e": 2.67}, "O": {"coordination": 3.2, "bond_A": 2.119, "bader_charge_e": -1.35}}, "mean_anion_shifts_from_fluorite_A": {"tetragonal_along_a": 0.345, "polar_along_c": 0.315, "antipolar_along_c": 0.32}, "mean_stress_in_the_plane_GPa": -8.6}, "gap_eV": {"r²SCAN+rVV10": 4.3, "HSE06": 5.39}}, "uniform_reversal": {"by the tetragonal structure": {"motion": "The threefold oxygens go back through their fluorite sites, and the same layers end polar.", "no_band_to_a_reversed_state": "In r²SCAN+rVV10 the reversed state relaxed to a structure nearer to the tetragonal phase. It ended 0.40 Å rms from the pure tetragonal phase, with 6 atoms over 0.7 Å from its sites, and 23% of the way to the antipolar phase.", "r²SCAN+rVV10": {"tetragonal_minimum": "a distorted one, in which only 31% of the Hf and Zr that could have eight bonds keep them", "anions'_mean_travel_against_the_cations_A": 0.258, "effective_charge_of_an_anion_over_that_travel_e": -2.02, "images": {"charge_switched_uC_per_cm2": [0.0, 6.5, 14.1, 22.3, 30.0, 37.4, 48.5], "energy_meV_per_formula_unit": [0.0, 8.5, 24.5, 37.7, 45.5, 47.6, 42.1], "largest_force_left_eV_per_A": 0.08}}, "top": {"r²SCAN+rVV10": {"a_b_c_A": [5.191, 4.934, 5.214], "angles_deg": [91.4, 91.5, 90.0], "volume_per_cation_site_A3": 33.36, "by_element": {"Ba": {"coordination": 7.6, "bond_A": 2.593, "bader_charge_e": 1.53}, "Hf": {"coordination": 6.4, "bond_A": 2.107, "bader_charge_e": 2.71}, "Zr": {"coordination": 6.6, "bond_A": 2.138, "bader_charge_e": 2.68}, "O": {"coordination": 3.3, "bond_A": 2.127, "bader_charge_e": -1.35}}, "mean_anion_shifts_from_fluorite_A": {"tetragonal_along_a": 0.276, "polar_along_c": 0.113, "antipolar_along_c": 0.108}, "mean_stress_in_the_plane_GPa": -8.8}, "gap_eV": {"r²SCAN+rVV10": 3.92, "HSE06": 5.03}}}, "with the layers changing roles": {"motion": "The spacer layers turn polar as the polar ones turn into spacers. Halfway is the Pbcn structure, or the tetragonal one where the antipolar shift vanishes.", "no_band_to_a_reversed_state": "In r²SCAN+rVV10 the reversed state relaxed to a structure nearer to the tetragonal phase. It ended 0.44 Å rms from the pure tetragonal phase, with 8 atoms over 0.7 Å from its sites, and 22% of the way to the antipolar phase."}, "across the cation planes": {"motion": "The threefold oxygens go on through a plane of cations, by the Pbcm structure. That moves charge the opposite way to the other two routes.", "barrier_meV_per_formula_unit": {"r²SCAN+rVV10": 114.3, "r²SCAN": 119.6, "PBEsol": 114.6, "LDA": 118.2, "HSE06": 128.7}, "polarisation_uC_per_cm2": {"r²SCAN+rVV10": 57.7, "r²SCAN": 59.2, "PBEsol": 58.6, "LDA": 58.9}, "steepest_slope_as_a_field_there_and_back_MV_per_cm": {"r²SCAN+rVV10": [16.3, 17.2], "r²SCAN": [16.2, 18.0], "PBEsol": [16.1, 18.0], "LDA": [17.2, 19.1]}, "reversed_state's_energy_meV_per_formula_unit": {"r²SCAN+rVV10": -0.6, "r²SCAN": -0.5, "PBEsol": -0.4, "LDA": -0.7}, "r²SCAN+rVV10": {"anions'_mean_travel_against_the_cations_A": 0.622, "effective_charge_of_an_anion_over_that_travel_e": -1.99, "images": {"charge_switched_uC_per_cm2": [0.0, 7.8, 17.5, 29.2, 43.2, 58.2, 76.6, 90.8, 101.5, 109.7, 115.4], "energy_meV_per_formula_unit": [0.0, 9.8, 40.7, 75.2, 103.7, 114.4, 100.4, 67.1, 30.6, 5.4, -0.6], "largest_force_left_eV_per_A": 0.08}}, "top": {"r²SCAN+rVV10": {"a_b_c_A": [5.191, 4.934, 5.188], "angles_deg": [88.8, 90.1, 90.0], "volume_per_cation_site_A3": 33.21, "by_element": {"Ba": {"coordination": 7.4, "bond_A": 2.642, "bader_charge_e": 1.52}, "Hf": {"coordination": 6.0, "bond_A": 2.093, "bader_charge_e": 2.7}, "Zr": {"coordination": 6.0, "bond_A": 2.114, "bader_charge_e": 2.66}, "O": {"coordination": 3.0, "bond_A": 2.097, "bader_charge_e": -1.35}}, "mean_anion_shifts_from_fluorite_A": {"tetragonal_along_a": 0.35, "polar_along_c": 0.627, "antipolar_along_c": 0.635}, "mean_stress_in_the_plane_GPa": -6.2}, "gap_eV": {"r²SCAN+rVV10": 4.06, "HSE06": 5.13}}}}, "lowest_free_path_found": {"search": "PET-MAD relaxed 2 paths, towards 1 reversed state. The one that was kept, by its r²SCAN+rVV10 top, began as the route across the cation planes, taken by single rows of oxygen. It has 6 high summits in PET-MAD, of which r²SCAN+rVV10 refined 1.", "barrier_meV_per_formula_unit": {"r²SCAN+rVV10": 10.8, "r²SCAN": 11.8, "PBEsol": 11.3, "LDA": 11.8, "HSE06": 13.9}, "PET-MAD": {"deepest_well_on_the_way_under_both_polar_states_meV_per_formula_unit": 38}, "r²SCAN+rVV10": {"barrier_eV_per_cell": 0.35, "barrier_over_the_lowest_uniform_one": 0.09, "rows_of_oxygen_at_the_top": {"under a fifth of the way": 0, "on their way": 1, "over four fifths of the way": 7}}, "top": {"r²SCAN+rVV10": {"a_b_c_A": [5.191, 4.934, 5.189], "angles_deg": [89.1, 89.9, 90.0], "volume_per_cation_site_A3": 33.22, "by_element": {"Ba": {"coordination": 7.0, "bond_A": 2.608, "bader_charge_e": 1.52}, "Hf": {"coordination": 6.5, "bond_A": 2.105, "bader_charge_e": 2.71}, "Zr": {"coordination": 6.5, "bond_A": 2.129, "bader_charge_e": 2.67}, "O": {"coordination": 3.2, "bond_A": 2.116, "bader_charge_e": -1.35}}, "mean_anion_shifts_from_fluorite_A": {"tetragonal_along_a": 0.308, "polar_along_c": 0.899, "antipolar_along_c": 0.893}, "mean_stress_in_the_plane_GPa": -8.0}, "gap_eV": {"r²SCAN+rVV10": 4.32, "HSE06": 5.44}}}, "changes": {"from": "Hf0.5Zr0.5O2 with Ba on 6.25% of the cation sites and compensating vacancies on 3.12% of the O sites, as a (001) film at 0% biaxial strain", "the barrier to uniform reversal across the cation planes, in meV per formula unit": {"r²SCAN+rVV10": -13.7, "r²SCAN": -17.0, "PBEsol": -13.4, "LDA": -9.3, "HSE06": -20.5, "methods_agree_on_the_sign": "yes"}, "the barrier on the lowest free path found, in meV per formula unit": {"r²SCAN+rVV10": -13.3, "r²SCAN": -17.6, "PBEsol": -14.6, "LDA": -11.7, "HSE06": -19.5, "methods_agree_on_the_sign": "yes"}, "the polarisation that reverses across the cation planes, in μC/cm²": {"r²SCAN+rVV10": -2.3, "r²SCAN": -2.6, "PBEsol": -2.0, "LDA": -1.1, "methods_agree_on_the_sign": "yes"}}, "r²SCAN+rVV10_structure_at_the_top_across_the_cation_planes": {"cell_A": [[10.382, 0.0, 0.0], [0.0, 9.869, 0.0], [-0.009, 0.223, 10.374]], "fractional_positions": {"Ba": "0.9949 0.9653 0.9915; 0.2562 0.4648 0.2340", "Hf": "0.0173 0.0128 0.4807; 0.9827 0.2406 0.7350; 0.0170 0.5196 0.4895; 0.9959 0.7343 0.2389; 0.2648 0.2420 0.5002; 0.2688 0.7454 0.4735; 0.5000 0.2379 0.2213; 0.4895 0.2329 0.7212; 0.5075 0.5173 0.9946; 0.5148 0.5187 0.4887; 0.4832 0.7404 0.2360; 0.7386 0.0214 0.7243; 0.7669 0.2434 0.9665; 0.7681 0.2493 0.4695; 0.7465 0.7344 0.9694", "Zr": "0.9789 0.2490 0.2365; 0.0146 0.5151 0.9863; 0.9842 0.7373 0.7178; 0.2356 0.0228 0.2481; 0.2305 0.0108 0.7370; 0.2546 0.2275 0.9762; 0.2335 0.5094 0.7218; 0.2685 0.7420 0.9581; 0.5140 0.0135 0.9769; 0.5191 0.0154 0.4808; 0.4827 0.7495 0.7285; 0.7403 0.0177 0.2274; 0.7372 0.5190 0.2265; 0.7301 0.5111 0.7277; 0.7623 0.7375 0.4815", "O": "0.1332 0.1633 0.1172; 0.1329 0.1771 0.3580; 0.1185 0.1498 0.6061; 0.1252 0.1589 0.8462; 0.0227 0.4393 0.1993; 0.1909 0.4276 0.5104; 0.0499 0.4306 0.7252; 0.1905 0.4208 0.9805; 0.1115 0.6968 0.0899; 0.1245 0.6476 0.3641; 0.1295 0.6583 0.6037; 0.1200 0.6522 0.8514; 0.0608 0.9267 0.2706; 0.2006 0.9367 0.4841; 0.0535 0.9237 0.7234; 0.2231 0.9344 0.9472; 0.3770 0.0971 0.1074; 0.3769 0.1228 0.3514; 0.3786 0.1009 0.6035; 0.3811 0.1149 0.8525; 0.4315 0.3438 0.4462; 0.3101 0.3225 0.7066; 0.4238 0.3358 0.0338; 0.3796 0.6341 0.0978; 0.3896 0.6163 0.3641; 0.3748 0.6064 0.6039; 0.3752 0.5873 0.8525; 0.3119 0.8381 0.2603; 0.4480 0.8323 0.4958; 0.3010 0.8213 0.7298; 0.4588 0.8272 0.9385; 0.6266 0.1534 0.1047; 0.6264 0.1542 0.3555; 0.6279 0.1600 0.6002; 0.6203 0.1545 0.8564; 0.5475 0.4360 0.2213; 0.6940 0.4316 0.4993; 0.5504 0.4231 0.7131; 0.6871 0.4257 0.9944; 0.6211 0.6609 0.1028; 0.6308 0.6519 0.3527; 0.6261 0.6606 0.6079; 0.6198 0.6400 0.8542; 0.5625 0.9249 0.2372; 0.6996 0.9272 0.4838; 0.5586 0.9361 0.7184; 0.7018 0.9302 0.9833; 0.8651 0.1364 0.1118; 0.8779 0.0984 0.3568; 0.8748 0.1115 0.6007; 0.8644 0.1076 0.8472; 0.7906 0.3316 0.2671; 0.9472 0.3350 0.4644; 0.7995 0.3283 0.7414; 0.9400 0.3351 0.9533; 0.8675 0.6190 0.0990; 0.8752 0.6086 0.3557; 0.8718 0.6004 0.6066; 0.8747 0.6128 0.8584; 0.8323 0.8467 0.1922; 0.9418 0.8266 0.4985; 0.8080 0.8341 0.7558"}}, "notes_on_the_results": {"doubts": ["In PET-MAD the free path passes through a structure 38 meV per formula unit below both polar states. The barrier that is given counts from the start, and the climb out of that structure is larger."]}, "run_times": ["tighter r²SCAN+rVV10 relaxations of the phases in our DFT code, 6 runs (94 atoms): 57 to 125 s each on 8 vCPUs (AMD EPYC 9755, Intel Xeon).", "one route's r²SCAN+rVV10 relaxations and elastic bands in our DFT code, with starts and steps from PET-MAD, 3 runs (94 atoms): 570 to 1,279 s each on 8 vCPUs (AMD EPYC 9755).", "a search for paths with PET-MAD, and its r²SCAN+rVV10 saddles in our DFT code, 2 runs (94 atoms): 512 to 700 s each on 16 vCPUs (Intel Xeon 6975P-C).", "r²SCAN+rVV10 single points in our DFT code, with a search for lower electronic states and Bader charges (94 atoms): 1,663 s on 8 vCPUs (AMD EPYC 9755).", "the phases, bands and saddle relaxed again in r²SCAN, in our DFT code, with steps from PET-MAD (94 atoms): 1,022 s on 8 vCPUs (AMD EPYC 9755).", "tighter r²SCAN relaxations of the phases in our DFT code (94 atoms): 381 s on 8 vCPUs (AMD EPYC 9755).", "r²SCAN single points in our DFT code, with a search for lower electronic states (94 atoms): 678 s on 8 vCPUs (AMD EPYC 9755).", "the phases, bands and saddle relaxed again in PBEsol, in our DFT code, with steps from PET-MAD (94 atoms): 1,173 s on 8 vCPUs (AMD EPYC 9755).", "tighter PBEsol relaxations of the phases in our DFT code (94 atoms): 229 s on 8 vCPUs (AMD EPYC 9755).", "PBEsol single points in our DFT code, with a search for lower electronic states (94 atoms): 216 s on 8 vCPUs (AMD EPYC 9755).", "the phases, bands and saddle relaxed again in LDA, in our DFT code, with steps from PET-MAD (94 atoms): 816 s on 8 vCPUs (AMD EPYC 9755).", "tighter LDA relaxations of the phases in our DFT code (94 atoms): 200 s on 8 vCPUs (AMD EPYC 9755).", "LDA single points in our DFT code, with a search for lower electronic states (94 atoms): 157 s on 8 vCPUs (AMD EPYC 9755).", "HSE06 single points in our DFT code, with a search for lower electronic states, 2 runs (94 atoms): 13 to 65 s each on one H100.", "r²SCAN+rVV10 single points in our DFT code, with a search for lower electronic states and Berry phases (94 atoms): 1,369 s on 8 vCPUs (AMD EPYC 9755).", "r²SCAN single points in our DFT code, with a search for lower electronic states and Berry phases (94 atoms): 843 s on 8 vCPUs (AMD EPYC 9755).", "PBEsol single points in our DFT code, with a search for lower electronic states and Berry phases (94 atoms): 161 s on 8 vCPUs (AMD EPYC 9755).", "LDA single points in our DFT code, with a search for lower electronic states and Berry phases (94 atoms): 156 s on 8 vCPUs (AMD EPYC 9755)."]}